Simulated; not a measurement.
{"formula": "CaPdP2O7", "space_group": "Imma", "property": "spin–orbit splittings at the band edges", "method": {"name": "r²SCAN with spin–orbit coupling", "program": "dft", "known_error": "In our tests on 11 semiconductors with no atom heavier than tellurium, r²SCAN's split-off energies were typically 5% under the measured ones (in Carrier and Wei, arXiv:cond-mat/0403409), while its gaps are usually too narrow, and its spin splittings have had only one test against measurement (Sakano et al., arXiv:1205.3005)."}, "notes": ["The bands, and so the gap, were made self-consistent with spin–orbit coupling, with no atom moved.", "The crystal has an inversion, which with time reversal keeps every level twofold, so no band's spins are split.", "Coordinates of k are in the reciprocal axes of the conventional cell."], "caution": "The crystal's structure or ground state is in some doubt; see the notes after the results.", "values": {"r²SCAN_gap_without_the_coupling_eV": 0.77, "r²SCAN_gap_with_the_coupling_eV": 0.77, "valence_top_at": "zone-boundary point k = (0, 1, 0)", "conduction_bottom_at": "zone-boundary point k = (0, 0.5, 0.5)", "valence_spin_splitting_meV": 0, "valence_spin_splitting_coefficient_α_eV_Å": 0, "conduction_spin_splitting_meV": 0, "conduction_spin_splitting_coefficient_α_eV_Å": 0}, "structure": {"cell": {"a": 5.874, "b": 12.962, "c": 7.26}, "sites": [["Ca", "4a", 0, 0, 0], ["Pd", "4c", 0.25, 0.25, 0.25], ["P", "8h", 0, 0.1398, 0.5616], ["O", "4e", 0, 0.25, 0.6633], ["O", "8h", 0, 0.0574, 0.7031], ["O", "16j", 0.2191, 0.1374, 0.4434]], "relaxed_in": "r²SCAN", "starting_structure": "a calculated one from the Materials Cloud three-dimensional crystals database, as copied in the data set Massive Atomic Diversity"}, "ground_state": {"method": "r²SCAN", "program": "dft", "energy_above_hull_meV_per_atom": 0, "magnetic_order": "none"}, "notes_on_the_results": {"notes": ["Without the coupling, neither edge is a threefold level that lies clear of the other bands, so no split-off energy is given.", "The remaining notes are on the crystal's structure and ground state.", "In our tests on compounds of Rh, Ir, Pd, Pt or Au with oxygen or a halogen, so narrow a gap in r²SCAN was typically 45 to 65% narrower than HSE06's, which may itself be too wide."]}, "run_times": {"this_property": ["r²SCAN+SOC single point with band energies (22 atoms, 72 k-points, with a search for the band edges): 7.0 min on 16 vCPUs (AMD EPYC)."]}}